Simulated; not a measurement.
{"formula": "PbInBr2Cl", "space_group": "Cmcm", "property": "Bader charges", "method": {"name": "r²SCAN+rVV10, with Bader's analysis of the density", "program": "our DFT code", "known_error": "In our tests on over 100 crystals, our DFT code's and VASP's mean charges of an element differed by 0.01 e in the median, and by about 0.3 e at most, in perchlorates, where our DFT code's match a calculation with all the electrons."}, "notes": ["A Bader charge is not an oxidation state: in a salt it's usually smaller, and in an alloy it also counts how the atoms share the space.", "Our own script averages the atoms' charges, and gives any maximum of the density on a bond between two like atoms of a non-metal or metalloid to those atoms.", "The values leave out spin–orbit coupling.", "The remaining notes are on the crystal's structure and ground state.", "Without spin–orbit coupling, the gap in r²SCAN+rVV10 of a halide of Tl or Pb is typically about 10% too narrow.", "With spin–orbit coupling a gap in r²SCAN+rVV10 is usually too narrow, so it needn't be nearer the real one than the gap without."], "values": {"mean_charges_e": {"Pb": 1.24, "In": 0.78, "Br": -0.65, "Cl": -0.71}, "mean_basin_volumes_Å3": {"Pb": 24.8, "In": 29.6, "Br": 37.3, "Cl": 33.1}}, "structure": {"cell": {"a": 4.394, "b": 13.906, "c": 10.608}, "sites": [["Pb", "4a", 0, 0, 0], ["In", "4c", 0, 0.2621, 0.25], ["Br", "8f", 0, 0.3567, 0.5573], ["Cl", "4c", 0, 0.9203, 0.25]], "relaxed_in": "r²SCAN+rVV10", "starting_structure": "a calculated one from the Alexandria database"}, "ground_state": {"method": "r²SCAN+rVV10", "program": "our DFT code", "energy_above_hull_meV_per_atom": 39, "magnetic_order": "none"}, "run_times": {"this_property": ["Our DFT code, r²SCAN+rVV10 single point with Bader charges (10 atoms, 144 k-points): 43 s on 4 vCPUs (Intel Xeon)."]}}